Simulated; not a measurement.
{"step": "CH3CCHCCH2* → CH3CCHCCH* + H*", "face": "NiSi(111)", "about": "Part of a network of reactions for the thermal atomic layer deposition of NiSi on itself. The slab was cut from the crystal at rev-vdW-DF2's lattice (a = 5.156, b = 3.364, c = 5.600 Å), and is 8.2 Å thick, with its lowest 57% of atoms held and Ni and Si outermost. In rev-vdW-DF2 it had the lowest surface energy, by only 1 to 3%, of 39 endings of 9 low-index faces that aren't polar, each in its smallest cell, at chemical potentials midway between those of the film's equilibria with its two neighbouring solids. In rev-vdW-DF2's tests of this slab with Cl, CO and an adatom, a finer k-mesh than the energies' moved an energy of adsorption by up to 0.01 eV (0.8%), a wider cell (where the site was the same) by 0.009 eV (0.7%), and more held layers by 0.03 eV (2.3%), where the percentages are of those energies' mean size.", "method": "Plane-wave PAW DFT in our DFT code. rev-vdW-DF2 made the structures and vibrations, from starts that learned potentials proposed, and r²SCAN+rVV10, optB88-vdW and RPBE are single points on those structures. optB88-vdW is close kin to rev-vdW-DF2, so their agreement shows little, and RPBE has no dispersion, so it binds large fragments too weakly. A star marks what is adsorbed. Each fragment is alone in its cell on a clean face, where a film that grows is crowded and rough. Energies are electronic, with no zero-point energy unless they say so. The slab is Ni42Si48, with its lowest 51 atoms held, in a cell of 1.16 nm² by 25 Å, with a dipole correction. Its k-mesh is 2×2 shifted for structures and 3×3 shifted for energies, which are extrapolated from a Gaussian smearing of 0.2 eV. Each energy had a search for lower electronic states. rev-vdW-DF2's also tested for a magnet, and the other methods have spin only where it found one. Wavenumbers are with the slab held still, so by the reduced mass the stretch of a bond to one of its atoms is too low, by up to about half where that atom is much the lighter. Reactants and products are each at their lowest found, and apart, from runs that aren't among those timed here. Atoms count as bonded within 1.22 times the sum of their covalent radii plus 0.1 Å, and hollows of different stacking aren't told apart.", "search": "The learned potential PET-MAD began 18 scans and 40 guesses with the bonds half made, and refined the lowest, which it also tried at 24 other places. Another learned potential climbed from 32 copies of the lowest tops. DFT tried 3 of the lowest paths, and a lower one may exist. Moves between sites and conformers are taken to be faster than the step. One calculator jumped between all these structures, which is the likely cause of any warning on its trajectory's energy.", "known_errors": ["Against 15 barriers of small molecules on Ru, Rh, Ir and NiAl, derived from measurements (three are those of functionals that match molecular beams, one of them RPBE), the mean absolute error was 0.41 eV (46% of the mean size) in rev-vdW-DF2, 0.50 (55%) in r²SCAN+rVV10, 0.35 (39%) in optB88-vdW and 0.16 (18%) in RPBE. On average rev-vdW-DF2 put the 7 from the gas 0.56 eV (77%) too low, the 5 splittings on the surface 0.29 eV (31%) too low and the 3 recombinations 0.28 eV (22%) too high. In rev-vdW-DF2, 29 differences between them of over 0.2 eV (0.87 on average) were 58% off, and 86% had the right sign. So rev-vdW-DF2 missed our pass mark (0.2 eV and 25%, with differences under 50% off and 85% right in sign). RPBE met it. Trends between faces are barely tested. No measured case had a halogen, a precursor or a large ligand, or was on Mo or a silicide.", "A random 162 steps were searched again on PET-MAD alone, about three times as hard and from another seed. In rev-vdW-DF2 its top was over 0.1 eV lower (about 14% of a typical barrier) in 24, and that much higher in 11. Only 10 of the lower ones were converged saddles that lead to the products, and those were at most 0.5 eV lower.", "As a test of the program alone, VASP made r²SCAN+rVV10 single points on the same structures for 1099 steps of smaller fragments without spin. Its barriers differed from our DFT code's by a mean 0.004 eV (0.6% of their mean size), and by at most 0.03."], "outcome": "The top is a saddle that was converged on DFT's forces, with a negative curvature along its mode. DFT relaxations from its two sides gave the structures before and after it. Those could stop at 0.05 eV/Å, so either may be a shelf and no true minimum.", "top_above_the_reactants_eV": {"rev-vdW-DF2": 1.01, "r²SCAN+rVV10": 1.03, "optB88-vdW": 0.99, "RPBE": 0.97, "range": "0.06 eV, 6% of their mean size (0.04 eV without RPBE)"}, "reaction_energy_eV": {"rev-vdW-DF2": -0.22, "r²SCAN+rVV10": -0.39, "optB88-vdW": -0.22, "RPBE": -0.09, "range": "0.30 eV, 130% of their mean size (0.17 eV without RPBE)", "signs": "agree"}, "rates": {"about": "By transition-state theory, at kT/h over the highest in free energy of the top and the two sides, with no tunnelling, diffusion or count of equivalent paths. Where two fragments meet, a constant is per site, and is to be multiplied by both coverages. The adsorbate's atoms vibrate harmonically on a rigid slab, with imaginary modes and those under 50 cm⁻¹ raised to that, which understates the entropy of what is loosely bound.", "°C": [200, 300, 400], "forward": {"rev-vdW-DF2_zero_point_change_to_the_top_eV": -0.17, "rev-vdW-DF2_prefactor_over_the_top_at_300_°C_per_s": "2.1e+13", "log10_rate_constant_per_s": {"rev-vdW-DF2": [4.3, 6.0, 7.1], "r²SCAN+rVV10": [4.1, 5.8, 7.0], "optB88-vdW": [4.5, 6.1, 7.3], "RPBE": [4.7, 6.3, 7.4], "range": [0.6, 0.5, 0.4], "range_without_RPBE": [0.4, 0.3, 0.3]}}, "backward": {"rev-vdW-DF2_zero_point_change_to_the_top_eV": -0.07, "rev-vdW-DF2_prefactor_over_the_top_at_300_°C_per_s": "1.7e+13", "log10_rate_constant_per_s": {"rev-vdW-DF2": [0.9, 3.1, 4.6], "r²SCAN+rVV10": [-1.2, 1.4, 3.2], "optB88-vdW": [1.1, 3.3, 4.8], "RPBE": [2.6, 4.5, 5.9], "range": [3.8, 3.1, 2.7], "range_without_RPBE": [2.3, 1.9, 1.6]}}}, "in_rev-vdW-DF2": {"apart": {"CH3CCHCCH2*": "C to 1 Si; C to 1 Ni and 1 Si (×2); C to 1 Ni", "CH3CCHCCH*": "C to 2 Si; C to 1 Ni and 1 Si; C to 1 Ni; C to 1 Si", "H*": "H to 1 Si"}, "along_the_path": {"before": {"eV_against_the_top_on_the_structures_mesh": -0.66, "parting_C1–H2_Å": 1.11, "bonded": "C to 1 Si (×2); C to 1 Ni and 1 Si; C to 1 Ni"}, "top": {"eV_against_the_top_on_the_structures_mesh": 0.0, "parting_C1–H2_Å": 1.56, "bonded": "C to 1 Si (×2); H to 1 Si; C to 1 Ni and 1 Si"}, "after": {"eV_against_the_top_on_the_structures_mesh": -0.78, "parting_C1–H2_Å": 3.07, "bonded": "C to 1 Ni and 1 Si (×2); H to 1 Si; C to 1 Si"}}, "at_the_top": {"bonds_to_the_slab_Å": {"C1–Si(s)": [1.93], "H2–Si(s)": [1.69], "C4–Si(s)": [1.92], "C4–Ni(s)": [2.06], "C7–Si(s)": [1.89]}, "own_bonds_Å": {"C1–C4": 1.44, "C4–C5": 1.48, "C5–C7": 1.36, "C7–C8": 1.49}, "bader_charge_e": -2.27, "bader_charges_e": {"C1": -0.67, "C4": -0.75, "C5": -0.04, "C7": -0.67, "C8": 0.03}, "work_function_eV": {"clean": 4.92, "with_it": 4.37}, "d_band_centre_of_the_bonded_atoms_when_clean_eV": -2.02, "largest_move_of_a_slab_atom_Å": 0.26, "wavenumbers_cm-1": "1026i 65 147 152 237 238 366 374 386 447 484 570 628 804 831 887 955 1006 1021 1098 1159 1188 1235 1303 1353 1415 1422 1515 2910 2928 2957 2982 2994", "structure_Å": "C1 0.00 0.00 1.19; H2 1.56 -0.08 1.19; H3 -0.27 -0.44 2.17; C4 -0.41 1.36 1.03; C5 -1.14 2.05 2.12; H6 -0.83 1.85 3.15; C7 -2.19 2.88 1.85; C8 -2.97 3.63 2.87; H9 -4.04 3.34 2.85; H10 -2.94 4.71 2.67; H11 -2.59 3.46 3.89; Si(s) -0.27 -1.28 -0.23; Si(s) 2.77 -0.21 0.02; Si(s) 0.13 2.45 -0.45; Ni(s) -1.85 0.66 -0.27; Si(s) -2.43 3.01 -0.02"}}, "run_times": ["a search for a fragment's poses with the learned potential PET-MAD (101 atoms): 927 s on 16 vCPUs (AMD EPYC).", "a search for a step's saddles with the learned potential PET-MAD (101 atoms): 926 s on 16 vCPUs (AMD EPYC).", "rev-vdW-DF2 search for a saddle and its ends in our DFT code, with the learned potential PET-MAD choosing the steps, 2 runs (101 atoms): 477 to 659 s each on 16 vCPUs (AMD EPYC).", "rev-vdW-DF2 relaxation of a slab in our DFT code (90 atoms): 40 s on 16 vCPUs (AMD EPYC).", "rev-vdW-DF2 single point on a slab in our DFT code, with a search for lower electronic states, 3 runs (90 to 101 atoms): 27 to 307 s each on 16 vCPUs (AMD EPYC).", "r²SCAN+rVV10 single point on a slab in our DFT code, with a search for lower electronic states, 2 runs (90 to 101 atoms): 126 to 168 s each on 16 vCPUs (AMD EPYC).", "optB88-vdW single point on a slab in our DFT code, with a search for lower electronic states, 2 runs (90 to 101 atoms): 44 to 74 s each on 16 vCPUs (AMD EPYC).", "RPBE single point on a slab in our DFT code, with a search for lower electronic states, 2 runs (90 to 101 atoms): 29 to 60 s each on 16 vCPUs (AMD EPYC).", "searches for saddles and their ends with a learned potential, and not DFT (101 atoms): 26 s on one shared H100.", "rev-vdW-DF2 force constants of an adsorbate by finite differences in our DFT code, 2 runs (101 atoms): 653 to 708 s each on 16 vCPUs (AMD EPYC)."]}